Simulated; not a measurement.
{"formula": "Fr2RbFeF6", "space_group": "Fm-3m", "property": "effective masses", "method": {"name": "r²SCAN+U without spin–orbit coupling or phonons, as the bare bands' conductivity masses, averaged over each edge's carriers at 300 K", "program": "The DFT code and BoltzTraP2 26.3.1"}, "notes": ["The distance to the next band is the least at one k-point, among the states within 0.1 eV of the edge.", "A density-of-states mass is that of one band with both spins which would hold as many carriers.", "The moments are held in their order, which a real crystal may have lost at 300 K. Another order, even of nearly the same energy, can halve or double a heavy mass.", "Values are capped at 50 mₑ. A heavier mass is only rough, and the interpolation's noise can make it far too light.", "These masses can depend strongly on the U, and with the same U two codes differed by a quarter in one of our tests. Real carriers in such a crystal may hop as small polarons, which are left out.", "The remaining notes are on the crystal's structure and ground state.", "Nearly all the compounds of Fr from which the hull is built are copies of like elements' compounds, so a missing competing phase is likelier than usual.", "In our tests on five chlorides and bromides, the gap in r²SCAN with a U was up to 1.5 eV too narrow. We have tested no fluoride, whose gap may be several eV too narrow.", "r²SCAN+U can choose the wrong magnetic order, or give one to a crystal that really has none."], "caution": "Some of these results are doubtful; see the notes after them.", "values": {"electron_mass_mₑ": "over 50", "electron_density_of_states_mass_mₑ": 22, "effective_density_of_conduction_states_at_300_K_per_cm3": 2.7e+21, "conduction_bottom_at": "X", "distance_to_the_next_conduction_band_of_its_spin_eV": 0.0, "distance_to_the_conduction_bottom_of_the_other_spin_eV": 2.11, "hole_mass_mₑ": 3.9, "hole_density_of_states_mass_mₑ": 13, "effective_density_of_valence_states_at_300_K_per_cm3": 1.1e+21, "valence_top_at": "L", "distance_to_the_next_valence_band_of_its_spin_eV": 0.0, "distance_to_the_valence_top_of_the_other_spin_eV": 0.98}, "structure": {"cell": {"a": 9.31}, "sites": [["Fr", "8c", 0.25, 0.25, 0.25], ["Rb", "4a", 0, 0, 0], ["Fe", "4b", 0.5, 0.5, 0.5], ["F", "24e", 0.2905, 0, 0]], "relaxed_in": "r²SCAN+U (U = 2.5 eV on Fe)", "starting_structure": "a guess, made by putting other elements into another crystal's structure, with its cell estimated from like compounds, by learned potentials and a fit to DFT's volumes"}, "ground_state": {"method": "r²SCAN+U", "program": "dft", "energy_above_hull_meV_per_atom": 0, "magnetic_order": "ferromagnetic", "kind_of_order_is_decided_in_this_method": false}, "notes_on_the_results": {"notes": ["Electrons, whose edge lies at X: 54 mₑ in all directions. Their density-of-states mass, that of one band with both spins which would hold as many carriers as all their valleys do, is 22.4 mₑ. At the edge's own wavevector, the next band of its spin lies 0.07 eV higher. Among the states within 0.1 eV of the edge, that vertical distance falls to zero. The other spin's edge lies about 2.11 eV higher.", "Two bands of one spin meet at the valence top, to within 5 meV.", "The remaining notes are on the crystal's structure and ground state.", "The magnetic order is undecided, since the lowest states are too close to rank with confidence.", "The gap depends on the order: in r²SCAN+U and on the same k-points, another state, with opposed spins and no net moment, has a gap that is 0.13 eV wider."], "on_the_method": {"known_error": "We have no test on magnets or on bands as narrow as its electrons' and holes', whose masses depend strongly on the functional and the U, and whose real carriers often hop as small polarons."}}, "run_times": {"this_property": ["r²SCAN+U single point with band energies, 2 runs (10 atoms, 6×6×6 k-mesh, spin-polarised): 13 s (bands at 1 k-point) and 17 s (bands at 20 k-points) on 4 vCPUs (AMD EPYC).", "r²SCAN+U single point with band energies, 4 runs (10 atoms, 6×6×6 k-mesh, spin-polarised): from 10 s (bands at 124 k-points) to 25 s (bands at 320 k-points) on 16 vCPUs, summing to 76 s.", "BoltzTraP2, band interpolation and Boltzmann transport (10 atoms, 5 bands, 187 irreducible k-points): 5 s on 4 vCPUs (AMD EPYC).", "Together these used 23 vCPU-minutes."]}}